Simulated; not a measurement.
{"formula": "KMnRhCl6", "space_group": "P312", "property": "band gap", "method": {"name": "HSE06, without phonons or spin–orbit coupling", "program": "dft", "known_error": "In our tests on 44 magnetic insulators of 3d metals, HSE06 missed the measured gap, mostly an edge of absorption, by 0.7 eV on average, and was usually too wide."}, "notes": ["The least direct gap is taken within one spin.", "HSE06's band edges were sought on its k-mesh, at points where the ground state's bands lie at or near their edges, and where its own levels pointed to a narrower gap. So a place that symmetry doesn't fix is usually taken from those bands, and is only rough.", "Excitations within a partly filled d shell can absorb light far below this gap.", "Coordinates of k are in the reciprocal axes of the conventional cell.", "The remaining notes are on the crystal's structure and ground state.", "r²SCAN+U+rVV10 can choose the wrong magnetic order, or give one to a crystal that really has none."], "caution": "The crystal's structure or ground state is in some doubt; see the notes after the results.", "values": {"band_gap_eV": 3.18, "gap_type": "between opposite spins", "valence_top_at": "near k = (0.32, 0.32, 0.04)", "conduction_bottom_at": "near k = (0.64, −0.32, 0.3)", "least_direct_gap_eV": 3.28, "least_direct_gap_at": "near k = (0.63, −0.31, 0.22)", "sizes_of_the_largest_moments_within_atomic_spheres_μB": {"Mn": 4.49}}, "structure": {"cell": {"a": 6.321, "c": 6.81}, "sites": [["K", "1a", 0, 0, 0], ["Mn", "1d", "1/3", "2/3", 0.5], ["Rh", "1f", "2/3", "1/3", 0.5], ["Cl", "6l", 0.3738, 0.0217, 0.7006]], "relaxed_in": "r²SCAN+U+rVV10 (U = 1.7 eV on Mn)", "starting_structure": "a calculated one from the Alexandria database"}, "ground_state": {"method": "r²SCAN+U+rVV10", "program": "dft", "energy_above_hull_meV_per_atom": 31, "band_gap_eV": 2.05, "magnetic_order": "ferromagnetic", "kind_of_order_is_decided_in_this_method": false}, "notes_on_the_results": {"notes": ["The valence top is in the majority spin, and the conduction bottom in the other.", "The remaining notes are on the crystal's structure and ground state.", "The magnetic order is undecided, since the lowest states are too close to rank with confidence."]}, "run_times": {"this_property": ["HSE06 single point with band energies (9 atoms, 48 k-points, bands at 6 k-points, spin-polarised): 45 s on 16 vCPUs (AMD EPYC)."]}}